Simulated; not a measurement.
{"formula": "Ti3V2Si3", "space_group": "P6_3/mcm", "property": "Bader charges", "method": {"name": "r²SCAN, with Bader's analysis of the density", "program": "our DFT code", "known_error": "In our tests on over 100 crystals, our DFT code's and VASP's mean charges of an element differed by 0.01 e in the median, and by about 0.3 e at most, in perchlorates, where our DFT code's match a calculation with all the electrons."}, "notes": ["A Bader charge is not an oxidation state: in a salt it's usually smaller, and in an alloy it also counts how the atoms share the space.", "Our own script averages the atoms' charges, and gives any maximum of the density on a bond between two like atoms of a non-metal or metalloid to those atoms.", "Electrons between the atoms, as in an electride, count as an atom's unless the density has a maximum there."], "caution": "The crystal's structure or ground state is in some doubt; see the notes after the results.", "structure": {"cell": {"a": 7.318, "c": 4.929}, "sites": [["Ti", "6g", 0.2461, 0, 0.25], ["V", "4d", "1/3", "2/3", 0], ["Si", "6g", 0.6016, 0, 0.25]], "relaxed_in": "r²SCAN", "starting_structure": "a calculated one from the Materials Project"}, "values": {"mean_charges_e": {"Ti": 1.15, "V": 0.75, "Si": -1.65}, "mean_basin_volumes_Å3": {"Ti": 11.6, "V": 10.5, "Si": 19.5}}, "ground_state": {"method": "r²SCAN", "program": "our DFT code", "energy_above_hull_meV_per_atom": 0, "magnetic_order": "antiferromagnetic"}, "notes_on_the_results": {"notes": ["The remaining notes are on the crystal's structure and ground state.", "Only some starts reach its moments, and DFT often gives such a metal moments that the real one lacks, so this one's may not be real."]}, "run_times": {"this_property": ["Our DFT code, r²SCAN single point with Bader charges (16 atoms, 490 k-points, spin-polarised): 49 s on 16 vCPUs (AMD EPYC)."]}}